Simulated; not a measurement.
{"formula": "Mn2(CO3)3", "space_group": "P1", "property": "refractive index and optical absorption", "method": {"name": "r²SCAN+U by independent particles, moved to HSE06's gap, without excitons, local fields, phonons or spin–orbit coupling", "program": "dft", "known_error": "We have no test on magnets, and in our tests on 54 other crystals with direct gaps over 1.2 eV, it missed the refractive index measured below the gap by 3% on average."}, "notes": ["The onsets share the error of HSE06's gap. In our tests on 44 magnetic insulators of 3d metals, HSE06 missed the measured gap, mostly an edge of absorption, by 0.7 eV on average, and was usually too wide.", "The remaining notes are on the crystal's structure and ground state.", "In our tests on oxides, the gap in r²SCAN with a U missed measured ones by 0.5 eV on average, and was about as often too wide as too narrow.", "r²SCAN+U can choose the wrong magnetic order, or give one to a crystal that really has none.", "With a U, an order of the d orbitals can distort a crystal far more than it really does."], "caution": "Some of these results are doubtful; see the notes after them.", "values": {"refractive_index_at_long_wavelengths": 1.82, "electronic_permittivity": 3.31, "refractive_index_at_589_nm": 1.99, "refractive_index_at_589_nm_by_polarisation": {"at 61° from c": 1.78, "at 22° from a": 1.96, "at 37° from c": 2.19}, "birefringence_at_long_wavelengths": 0.218, "birefringence_at_589_nm": 0.416, "abbe_number": null, "onset_of_direct_absorption_at_1_per_μm_eV": 2.41, "onset_above_band_gap_eV": 0.03, "onset_of_direct_absorption_at_10_per_μm_eV": 2.45, "direct_absorption_at_589_nm_per_μm": 0, "efficiency_of_an_ideal_solar_cell_0.5_μm_thick_by_direct_absorption_percent": 14.0}, "structure": {"cell": {"a": 7.525, "b": 7.559, "c": 7.578, "alpha": 107.67, "beta": 105.69, "gamma": 106.74}, "sites": [["Mn", "1a", 0, 0, 0], ["Mn", "1a", 0.0671, 0.3939, 0.5435], ["Mn", "1a", 0.3858, 0.5154, 0.0641], ["Mn", "1a", 0.5212, 0.0539, 0.381], ["C", "1a", 0.1697, 0.7571, 0.9546], ["C", "1a", 0.3174, 0.6796, 0.4288], ["C", "1a", 0.4305, 0.3197, 0.6812], ["C", "1a", 0.6784, 0.4182, 0.3228], ["C", "1a", 0.7701, 0.9373, 0.1558], ["C", "1a", 0.9338, 0.1368, 0.7487], ["O", "1a", 0.0515, 0.7904, 0.8247], ["O", "1a", 0.1127, 0.2084, 0.8951], ["O", "1a", 0.2096, 0.5993, 0.893], ["O", "1a", 0.2367, 0.8795, 0.1389], ["O", "1a", 0.2548, 0.2682, 0.5489], ["O", "1a", 0.257, 0.6319, 0.5565], ["O", "1a", 0.2643, 0.5392, 0.2539], ["O", "1a", 0.4268, 0.8648, 0.4865], ["O", "1a", 0.4892, 0.4264, 0.8682], ["O", "1a", 0.5427, 0.237, 0.2569], ["O", "1a", 0.5576, 0.2624, 0.6257], ["O", "1a", 0.6223, 0.8861, 0.206], ["O", "1a", 0.6282, 0.543, 0.2613], ["O", "1a", 0.7949, 0.0005, 0.7518], ["O", "1a", 0.8081, 0.8028, 0.0397], ["O", "1a", 0.8581, 0.48, 0.4446], ["O", "1a", 0.8927, 0.1227, 0.2063], ["O", "1a", 0.8987, 0.1986, 0.6071]], "relaxed_in": "r²SCAN+U (U = 1.7 eV on Mn)", "starting_structure": "a calculated one from the Alexandria database"}, "ground_state": {"method": "r²SCAN+U", "program": "dft", "energy_above_hull_meV_per_atom": 70, "magnetic_order": "antiferromagnetic"}, "notes_on_the_results": {"notes": ["Every transition is moved up by 1.47 eV, which makes the least direct gap 2.41 eV, as in HSE06. The band gap in HSE06 is 2.38 eV, and without phonons nothing is absorbed between the two.", "The transition across r²SCAN+U's least direct gap is weak: its Kane energy 2|p|²/m is 0.14 eV, as a mean over polarisations. No transition at that point up to 3.0 eV higher has a mean Kane energy of 1 eV. But absorption is strong just above that gap, so the transition across the least direct gap doesn't describe the edge.", "Some polarisation reaches 1 per μm at 2.41 eV, and at 2.53 eV all of them do, a spread of 0.12 eV. The first polarisation lies at 20° from b and the last at 55° from c, 88° apart.", "Up to 9 eV, the mean ε₂, smoothed by 0.1 eV, has peaks of 1.6 at 2.5 eV, 2.1 at 3.6 eV and 2.2 at 6.8 eV.", "The mean index rises by 0.0068 from 656 to 486 nm, for an Abbe number of 145.6, which doesn't count, since the crystal absorbs at or near those wavelengths.", "Sunlight (AM1.5G) offers 7.8 mA/cm² above the band gap of 2.38 eV, of which a film 500 nm thick on a mirror, with no reflection at its front, absorbs 7.3. With only the radiative loss of a perfect absorber with that gap, a film's efficiency would be 14.0%. That is as uncertain as the absorption near the edge.", "The shift exceeds the gap that it corrects, so the strength of the absorption near the edge is uncertain. Where that absorption is strong, the index is uncertain too, even at long wavelengths. In a magnet one shift for all transitions is crude, and those within an ion's own shell, which colour many such crystals, are missing.", "The remaining notes are on the crystal's structure and ground state.", "The crystal's relaxation began in space group R3 with 28 atoms in the primitive cell, and didn't keep that symmetry."]}, "run_times": {"this_property": ["HSE06 single point with band energies (56 atoms, 12 k-points, bands at 7 k-points, spin-polarised): 5.5 min on 32 vCPUs (Intel Xeon).", "r²SCAN+U single point with independent-particle optics (56 atoms, 96 k-points, 391 bands, k·p interpolation between the k-points, spin-polarised): 10 min on 32 vCPUs (Intel Xeon).", "r²SCAN+U single point with independent-particle optics (56 atoms, 96 k-points, 1 k-point for the optics, 110 empty bands, spin-polarised): 5.9 min on 16 vCPUs (AMD EPYC).", "Together these used 10 vCPU-hours."]}}